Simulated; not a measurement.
{"formula": "K3PaTa2O9", "space_group": "P-3m1", "property": "Bader charges", "method": {"name": "r²SCAN, with Bader's analysis of the density", "program": "our DFT code", "known_error": "In our tests on over 100 crystals, our DFT code's and VASP's mean charges of an element differed by 0.01 e in the median, and by about 0.3 e at most, in perchlorates, where our DFT code's match a calculation with all the electrons."}, "notes": ["A Bader charge is not an oxidation state: in a salt it's usually smaller, and in an alloy it also counts how the atoms share the space.", "Our own script averages the atoms' charges, and gives any maximum of the density on a bond between two like atoms of a non-metal or metalloid to those atoms.", "The values leave out spin–orbit coupling.", "The remaining notes are on the crystal's structure and ground state.", "Few compounds of Pa have been made, so a missing competing phase is likelier than usual.", "Where empty 5f levels set the gap, that in r²SCAN can be far narrower than a hybrid functional's, and we haven't tested it against measurement.", "With spin–orbit coupling a gap in r²SCAN is usually too narrow, so it needn't be nearer the real one than the gap without."], "structure": {"cell": {"a": 5.807, "c": 7.142}, "sites": [["K", "1a", 0, 0, 0], ["K", "2d", "1/3", "2/3", 0.3303], ["Pa", "1b", 0, 0, 0.5], ["Ta", "2d", "1/3", "2/3", 0.8443], ["O", "3e", 0.5, 0, 0], ["O", "6i", 0.1744, 0.8256, 0.6794]], "relaxed_in": "r²SCAN", "starting_structure": "a calculated one from the Alexandria database"}, "values": {"mean_charges_e": {"K": 0.84, "Pa": 2.97, "Ta": 3.04, "O": -1.29}, "mean_basin_volumes_Å3": {"K": 16.6, "Pa": 15.3, "Ta": 9.1, "O": 13.9}}, "ground_state": {"method": "r²SCAN", "program": "our DFT code", "energy_above_hull_meV_per_atom": 11, "magnetic_order": "none"}, "run_times": {"this_property": ["Our DFT code, r²SCAN single point with Bader charges (15 atoms, 243 k-points): 37 s on 4 vCPUs (Intel Xeon)."]}}